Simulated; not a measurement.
{"formula": "La2FeCuN", "space_group": "P4/mmm", "property": "altermagnetism and spin splitting", "method": {"name": "r²SCAN", "program": "dft", "known_error": "Its classing of a given order agreed with a second analysis for all 137 antiferromagnets in our tests, so it is as sure as the calculated order and structure."}, "notes": ["In the calculated order, spins are opposed in all of the Fe–Fe pairs at 3.66 Å and in none at 5.25 Å. The real crystal's pattern can be another.", "The remaining notes are on the crystal's structure and ground state.", "r²SCAN can give a metal moments that are too large, or that the real one lacks, and can choose the wrong order.", "r²SCAN puts the magnetic metals Cr, Fe and Co too low in energy beside many of their compounds, so this crystal's energy above the hull may be too high."], "structure": {"cell": {"a": 5.254, "c": 3.655}, "sites": [["La", "2e", 0, 0.5, 0.5], ["Fe", "1a", 0, 0, 0], ["Cu", "1c", 0.5, 0.5, 0], ["N", "1b", 0, 0, 0.5]], "relaxed_in": "r²SCAN", "starting_structure": "a calculated one from the Alexandria database"}, "values": {"is_altermagnet": false, "largest_spin_moment_within_a_sphere_μB": 2.14}, "ground_state": {"method": "r²SCAN", "program": "dft", "energy_above_hull_meV_per_atom": 99, "magnetic_order": "antiferromagnetic"}, "notes_on_the_results": {"notes": ["It isn't an altermagnet, since a translation takes one spin's atoms to the other's, which makes the two spins' bands the same at every k-point. None of the orders that were searched is one."]}}